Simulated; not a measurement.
{"formula": "Ba2MgB6O12", "space_group": "R-3", "property": "point defect", "of": {"defect": "Ba vacancy"}, "method": {"name": "HSE06 supercell at one k-point, with the atoms held where r²SCAN left them after a search in PBEsol, and corrected for its size", "program": "VASP 6.6.1, with our DFT code for the band gap and the permittivities, and pydefect 0.10.1 for the correction", "known_error": "This sort of defect wasn't checked systematically, but donors' levels deeper than 0.1 eV were 0.3 eV from measured ones on average, and anion vacancies' 0.5 eV; it binds localised holes less deeply than our study in r²SCAN, by up to 2 eV in the widest gaps."}, "notes": ["Charges from +4 to −2 were calculated, in a supercell of 84 atoms whose images lie 9.9 Å apart. There, at one mean-value k-point, away from Γ, VASP relaxed 34 defect structures with PBEsol, and then, with r²SCAN, the best at each charge that the defect held. A relaxation stops, often at its first step in the second functional, once it is predicted to gain under 4 meV more in the first or 8 meV in the second, and that gain is counted. One that runs out of steps may have up to 50 meV left. The size correction (after Kumagai and Oba) uses a static permittivity of 6.5 to 7.8 by axis.", "Only the nearest neighbours are listed, so longer bonds may be left out.", "The remaining notes are on the crystal's structure and ground state.", "The gap in r²SCAN is typically 20 to 30% too narrow, by our tests."], "caution": "Some of these results are doubtful; see the notes after them.", "values": {"stable_charges": null, "transition_levels": null}, "structure": {"cell": {"a": 7.079, "c": 16.611}, "sites": [["Ba", "6c", 0, 0, 0.2114], ["Mg", "3a", 0, 0, 0], ["B", "18f", 0.0563, 0.2245, 0.5885], ["O", "18f", 0.005, 0.7674, 0.0794], ["O", "18f", 0.0534, 0.2153, 0.4113]], "relaxed_in": "r²SCAN", "starting_structure": "a measured one from the Crystallography Open Database"}, "ground_state": {"method": "r²SCAN", "program": "our DFT code", "energy_above_hull_meV_per_atom": 0, "magnetic_order": "none"}, "notes_on_the_results": {"notes": ["The defect's levels aren't settled, since at a charge of 0 the whole cell rearranged. Started from the same rearrangement, the perfect supercell gains nothing that matters in PBEsol, so the rearrangement is the defect's own, and reaches too far for this cell. The study goes on without counting those runs of the defect, so none of the numbers below is settled.", "VASP then ran HSE06 on four of the defect's structures and on the perfect cell, with the atoms held. Those are the states that were stable in r²SCAN or might become so, and the hybrid hasn't tested any other charge. The valence-band top is the perfect cell's highest level, moved by r²SCAN's step from its k-point to the true top, and the gap of 7.2 eV is HSE06's by our DFT code.", "As the Fermi level rises through the gap, the defect's charge goes from +1 to −1, then −2. (+1/−1) isn't settled: at a charge of 0, a state that holds its hole may be missing. Whatever that state's energy, the charges +1 and −1 cross 0.55 eV above the valence-band top and 6.64 eV below the conduction-band bottom, so the acceptor level is at least that deep. The charge of +1 may not be stable at all, since the state at a charge of 0 may lie lower. (−1/−2) lies 1.38 eV above the valence-band top and 5.81 eV below the conduction-band bottom.", "Counting from the valence-band top, the study from r²SCAN's energies, in the same gap, has (0/−1) not settled; (−1/−2) at 2.48 eV. That study's energy at a charge of −1 isn't plain r²SCAN's, whose self-interaction tends to spread a carrier. The trapped hole's energy is taken from its orbital, as calculated in the same structure without that carrier. Not all of that study's levels are settled.", "At a charge of −2, its 9 nearest O (at first 2.75 to 2.89 Å away) move by up to 0.2 Å outwards, and its 3 nearest B (at first 3.29 Å away) move by under 0.05 Å on average. At a charge of −1, with one unpaired electron and 83% of the atoms' spin on one O, its 9 nearest O (at first 2.75 to 2.89 Å away) move by up to 0.2 Å outwards, and its 3 nearest B (at first 3.29 Å away) move by under 0.05 Å on average. At a charge of +1, with one unpaired electron and 70% of the atoms' spin on one O, one O atom nearby moves 2.3 Å, and then has 1 O at 1.34 Å.", "At a charge of +1, HSE06 leaves a force of 0.8 eV/Å, net of any in the perfect cell, on an atom, so that state might gain up to some tenths of an eV by relaxing. With self-interaction taken out, the study in r²SCAN traps a hole 2.48 eV from the valence-band top, at a charge of −1. Methods can differ by half an eV or more on such a carrier, even on one structure.", "At a charge of +4, +2 and 0 at least one starting structure didn't settle, or rearranged the whole cell, and is left out. At a charge of 0 or above, the vacancy's holes can bond the anions around it in many ways. So further starting structures brought those anions together, or moved one towards the empty site. The most promising new structures, if any, were also relaxed in r²SCAN, and count where it finds them clearly lower. A still lower one isn't ruled out.", "These further numbers aren't settled. A state at a charge of 0 isn't counted, since the whole cell rearranged. If it is counted, then by HSE06's own states, at +1, 0, −1 and −2, (+1/0) lies 0.36 eV above the valence-band top, and (0/−1) lies 0.74 eV above the valence-band top."]}, "run_times": {"this_property": ["Our DFT code, r²SCAN single point (21 atoms, 50 k-points): 8 s on 4 vCPUs (AMD EPYC).", "Our DFT code, HSE06 single point with band energies (21 atoms, 3×3×3 k-mesh, bands at 2 k-points): 46 s on 16 vCPUs (AMD EPYC).", "Our DFT code, r²SCAN single point with band energies (21 atoms, 80 k-points, bands at 4 k-points): 15 s on 4 vCPUs (AMD EPYC).", "Our DFT code, r²SCAN DFPT Γ-point phonons, permittivity and Born charges with their ground state (21 atoms, 50 k-points, further k-points of its own for the field's response): 28 s on 16 vCPUs (AMD EPYC).", "pydefect, finite-size charge corrections, 37 runs: 1 to 4 s each on 4 vCPUs (AMD EPYC), summing to 85 s.", "Its runs, timed or not, include those on the perfect crystal, and the semilocal search for the defect's structures."]}}